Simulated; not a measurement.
{"property": "hyperfine couplings of a paramagnetic defect, as ESR and ENDOR would see them", "host": "Hf₀.₅Zr₀.₅O₂ in hafnia's polar orthorhombic form, with Hf and Zr in alternate (001) planes", "formula": "HfZrO4", "defect": "Al on a site of Zr next to Al on a site of Zr", "symbol": "Al_Zr–Al_Zr", "charge": -1, "spin_S": "1/2", "method": "Every coupling is calculated by DFT, and not measured, in the plane-wave PAW program VASP 6.6.1 (a patched build), with the tensors as in Szász, Hornos, Marsman and Gali (Phys. Rev. B 88, 075202). Each is under its method's name: the screened hybrid HSE06; DD-PBE0, an unscreened hybrid with a share of 1/ε∞ = 0.205 of exact exchange (with ε∞ from r²SCAN in our DFT code); the meta-GGA r²SCAN; or the GGA PBEsol. With less exact exchange a trapped carrier tends to spread further. The cell has 144 sites, on r²SCAN's lattice from our DFT code, with the Γ point alone, a cutoff of 400 eV and the PAW files Al_GW, Hf_sv, O and Zr_sv_GW. The starting structure and the spin came from an earlier search over sites, shapes and spins, in r²SCAN and HSE06 in our DFT code. HSE06 relaxed it at that spin, aiming at forces under 0.05 eV/Å. Each method was then made self-consistent at that one structure and spin, from HSE06's orbitals. The contact term includes VASP's perturbative term for the core's polarisation at O, which VASP finds with a GGA's potential in every method. It leaves out the frozen core's polarisation at Al, Hf and Zr. No quadrupole coupling is given for Hf, as the field gradient there depends too much on the PAW file or on spin–orbit coupling. The calculation is scalar-relativistic, with no spin–orbit coupling, and so has no g shift and no orbital term. It has no vibrations either. Nuclear spins, moments and abundances are from EasySpin's table, after Stone (IAEA INDC(NDS)-0658 and 0650).", "lab_check": "For nuclei other than transition-metal guests' own, the method passed its check against 73 measured couplings of 45 centres: HSE06's median error in a coupling's size was 7%, with 65 within 30%. DD-PBE0's was 7%, r²SCAN's 10% and PBEsol's 19%. HSE06's median error in 16 measured quadrupole couplings' sizes was 8%, and 58 of 71 centres had the point group of their source's model. Signs weren't checked, and many of the measured values were read from abstracts or from others' tables. Another 8 measured centres have no finished calculation.", "known_error": "In tests in HSE06 on a few centres, the largest coupling of the atom with the most spin changed by up to 7% in a cell twice as large (5 centres, in SiC, AlN, Si₃N₄ and HfO₂), by up to 3% with a higher cutoff and finer grids (9 centres), and by under 1% when relaxed further (10). In the first two of those tests, weaker couplings changed by up to 11% and 6%. All of those were at the Γ point. For five more centres in smaller cells of InGaZnO₄, In₂O₃ and ZnO, three of them at a mean-value point, the higher cutoff and finer grids changed none by over 4%. In narrower gaps the spin reaches further, and the errors are larger: for Se⁺ in Si, in PBEsol, 512 sites on a mesh changed the nearest Si's coupling by about 20%, and a weaker one by over a factor of two. Each PAW file was tested on a few small radicals or free ions, against all-electron X2C in PySCF in the same functional, with the coupling's operator by our own code. Each isotope below has VASP's error in a for the worst test with s-like spin, and for the worst with pure p or d spin, whose a comes from polarisation alone, where there was such a test. Those errors are percentages of the all-electron HSE06 value, and a positive one lies on the side away from zero. With p or d spin, much of r²SCAN's and PBEsol's difference from HSE06 in a is this error in the core's treatment, so b and the atoms' spins compare the functionals more fairly. The field gradients weren't tested in that way. Quadrupole couplings of B, Zn, Ga, Ge and In may be somewhat off. Searching 61 defects again, with three times the random moves, found a lower state at 7 of their 183 stable charges (4%).", "definitions": "Couplings are for H = S·A·I, with the state's whole spin S, and include the sign of the isotope's magnetic moment. The isotropic part a is the contact term. The axial part b is half of the dipolar principal value of largest size, so an axial tensor has a + 2b along its axis and a − b across it. At g = 2, 28.0 MHz splits a line by 1 mT. Vzz is the electric field gradient's principal value of largest size, and η is |Vxx − Vyy|/|Vzz|. In the methods other than HSE06, b and Vzz are from the principal values whose axes lie nearest to HSE06's. An atom's spin is the net spin, in electrons, of all the space that is nearer to it than to any other atom, so a vacancy's is shared among its neighbours. The parts by angular momentum are those within its PAW sphere, which misses much of a diffuse orbital and can take in some of a neighbour's. Places are in Å from the defect's middle. They and the axes are in the Cartesian frame of the primitive cell below. A small v is a vacancy.", "notes": ["In the search this charge was never the lowest, at any Fermi level in the gap, so it would be seen only out of equilibrium, as after light or irradiation.", "The quadrupole coupling of Al may be somewhat too small, through its PAW file.", "A small a of Zr is rough, and wasn't used in finding the point group. The couplings were calculated with VASP's fine grid doubled. "], "structure_in_HSE06": {"in_words": "One Al lies on a 7-fold site of Zr, with 5 O at 1.86 to 2.20 Å. One Al lies 0.38 Å from a 7-fold site of Zr, with 6 O at 1.87 to 2.04 Å. Those two atoms are 4.00 Å apart.", "atoms_as_element_x_y_z_spin": ["Al 1.46 1.36 -0.02 0.00", "Al -1.46 -1.36 0.02 -0.01", "O 2.74 2.34 0.92 0.00", "O 2.17 -0.10 -0.93 0.03", "O -0.68 -0.03 -1.02 0.75", "O 0.84 0.42 1.47 0.00", "O 0.57 2.37 -1.39 0.00", "O -1.80 -0.29 1.58 0.00", "O -2.53 -2.60 1.06 0.00", "O 0.01 -2.27 0.90 0.00", "O -2.14 -2.58 -1.42 0.00", "O -2.91 -0.27 -0.92 0.21", "O 0.16 2.76 1.07 0.00", "O 3.22 2.58 -1.64 0.00", "O 0.59 -2.50 -1.66 0.00"]}, "spin_on_all_atoms_by_element": {"HSE06": {"Al": -0.01, "Hf": -0.01, "O": 1.02, "Zr": 0.0}, "DD-PBE0": {"Al": -0.01, "Hf": -0.01, "O": 1.02, "Zr": 0.0}, "r²SCAN": {"Al": -0.01, "Hf": -0.01, "O": 1.02, "Zr": 0.0}, "PBEsol": {"Al": -0.01, "Hf": -0.01, "O": 1.01, "Zr": 0.0}}, "isotopes": {"²⁷Al": {"I": "5/2", "γ/2π_MHz/T": 11.103, "Q_barn": 0.1466, "natural_abundance_percent": 100.0, "tests_on_radicals": {"with s-like spin": {"all_electron_a_in_HSE06_MHz": 640, "VASP's_error_percent": {"HSE06": -1, "r²SCAN": -5, "PBEsol": 0}}, "with pure p spin": {"all_electron_a_in_HSE06_MHz": -118, "VASP's_error_percent": {"HSE06": 4, "r²SCAN": 11, "PBEsol": -4}}, "VASP's_error_in_b_in_HSE06_percent": 0}}, "¹⁷O": {"I": "5/2", "γ/2π_MHz/T": -5.774, "Q_barn": -0.0256, "natural_abundance_percent": 0.038, "tests_on_radicals": {"with s-like spin": {"all_electron_a_in_HSE06_MHz": -275, "VASP's_error_percent": {"HSE06": 3, "r²SCAN": 15, "PBEsol": 6}}, "with pure p spin": {"all_electron_a_in_HSE06_MHz": -58.8, "VASP's_error_percent": {"HSE06": 5, "r²SCAN": 69, "PBEsol": 19}}, "VASP's_error_in_b_in_HSE06_percent": 2}}, "¹⁷⁷Hf": {"I": "7/2", "γ/2π_MHz/T": 1.728, "Q_barn": 3.37, "natural_abundance_percent": 18.6, "tests_on_radicals": {"with pure d spin": "none", "with s-like spin": {"all_electron_a_in_HSE06_MHz": 511, "VASP's_error_percent": {"HSE06": 10, "r²SCAN": 10, "PBEsol": 12}}, "VASP's_error_in_b_in_HSE06_percent": -7}}, "⁹¹Zr": {"I": "5/2", "γ/2π_MHz/T": -3.975, "Q_barn": -0.176, "natural_abundance_percent": 11.22, "tests_on_radicals": {"with pure d spin": {"all_electron_a_in_HSE06_MHz": 241, "VASP's_error_percent": {"HSE06": 16, "r²SCAN": 58}}, "with s-like spin": {"all_electron_a_in_HSE06_MHz": -255, "VASP's_error_percent": {"HSE06": -12, "r²SCAN": -9, "PBEsol": -10}}, "VASP's_error_in_b_in_HSE06_percent": 0}}}, "about_the_shells": "No symmetry was imposed on the runs. The approximate point group has those of the crystal's operations that keep the nearby atoms within 0.07 Å (0.2 Å in a flexible network, if its bonds match), and the main spins and their couplings within 15%, in HSE06 or on a mesh if one was run. Spins and tensors are averaged over it, since the supercell and its k-point often have less symmetry than the defect. Where they split like nuclei by more than that, the group found is too low. A shell is the nuclei of one element that lie about as far from the defect's middle and whose principal values match within about 5% of the largest, by symmetry or by chance. Its values are their mean, and its place, neighbours and axis are those of one of them. Only the defect's own atoms, those with the most spin and the most strongly coupled are given, and none that lies nearly as close to the defect's image in the next cell. The values are for one frozen structure, whose spin can be gathered on fewer atoms than ESR finds. A real centre that hops or tunnels between like distortions shows their average, and one on another of the host's sites may differ.", "approximate_point_group": "C1", "shells": [{"nucleus": "²⁷Al", "count": 1, "role": "the defect's own", "place_Å": "-1.46 -1.36 0.02", "from_the_nearest_atom_with_the_most_spin_Å": 1.87, "neighbours": "6 O at 1.87 to 2.04 Å", "spin_on_each_atom": {"HSE06": -0.009, "DD-PBE0": -0.009, "r²SCAN": -0.009, "PBEsol": -0.006}, "spin_in_its_sphere_in_HSE06": {"s": -0.003, "p": -0.005, "d": -0.001}, "isotropic_a_MHz": {"HSE06": -29.7, "DD-PBE0": -28.8, "r²SCAN": -27.4, "PBEsol": -24.6}, "axial_b_MHz": {"HSE06": 1.33, "DD-PBE0": 1.31, "r²SCAN": 1.14, "PBEsol": 1.15}, "principal_values_in_HSE06_MHz": [-31.2, -30.9, -27.0], "axis_of_b_in_HSE06": "0.39 0.76 -0.51", "quadrupole_coupling_eQVzz/h_MHz": {"HSE06": -5.44, "DD-PBE0": -5.49, "r²SCAN": -5.41, "PBEsol": -5.84}, "η_in_HSE06": 0.66}, {"nucleus": "²⁷Al", "count": 1, "role": "the defect's own", "place_Å": "1.46 1.36 -0.02", "from_the_nearest_atom_with_the_most_spin_Å": 2.74, "neighbours": "5 O at 1.86 to 2.20 Å", "spin_on_each_atom": {"HSE06": -0.002, "DD-PBE0": -0.001, "r²SCAN": -0.002, "PBEsol": -0.001}, "spin_in_its_sphere_in_HSE06": {"s": -0.001, "p": -0.001}, "isotropic_a_MHz": {"HSE06": -4.61, "DD-PBE0": -4.54, "r²SCAN": -4.7, "PBEsol": -4.23}, "axial_b_MHz": {"HSE06": 0.6, "DD-PBE0": 0.58, "r²SCAN": 0.54, "PBEsol": 0.51}, "principal_values_in_HSE06_MHz": [-5.26, -5.16, -3.41], "axis_of_b_in_HSE06": "0.78 0.51 0.37", "quadrupole_coupling_eQVzz/h_MHz": {"HSE06": 6.81, "DD-PBE0": 6.78, "r²SCAN": 6.51, "PBEsol": 6.59}, "η_in_HSE06": 0.33}, {"nucleus": "¹⁷O", "count": 1, "role": "the one with the most spin in HSE06", "place_Å": "-0.68 -0.03 -1.02", "neighbours": "1 Al at 1.87 Å and 1 Hf at 2.21 Å", "spin_on_each_atom": {"HSE06": 0.749, "DD-PBE0": 0.73, "r²SCAN": 0.701, "PBEsol": 0.615}, "spin_in_its_sphere_in_HSE06": {"s": 0.012, "p": 0.62}, "isotropic_a_MHz": {"HSE06": -48.8, "DD-PBE0": -44.2, "r²SCAN": -91.3, "PBEsol": -29.0}, "core's_part_of_a_in_HSE06_MHz": 99.4, "axial_b_MHz": {"HSE06": -116, "DD-PBE0": -113, "r²SCAN": -110, "PBEsol": -93.9}, "principal_values_in_HSE06_MHz": [-281, 67.5, 67.0], "axis_of_b_in_HSE06": "0.99 -0.11 0.05", "quadrupole_coupling_eQVzz/h_MHz": {"HSE06": -12.4, "DD-PBE0": -12.0, "r²SCAN": -11.3, "PBEsol": -9.44}, "η_in_HSE06": 0.5}, {"nucleus": "¹⁷O", "count": 1, "place_Å": "-2.91 -0.27 -0.92", "from_the_nearest_atom_with_the_most_spin_Å": 2.24, "neighbours": "1 Al at 2.04 Å, 1 Zr at 2.04 Å, 1 Hf at 2.14 Å and 1 O at 2.24 Å", "spin_on_each_atom": {"HSE06": 0.211, "DD-PBE0": 0.221, "r²SCAN": 0.23, "PBEsol": 0.257}, "spin_in_its_sphere_in_HSE06": {"s": 0.009, "p": 0.183}, "isotropic_a_MHz": {"HSE06": -59.9, "DD-PBE0": -57.5, "r²SCAN": -68.2, "PBEsol": -46.9}, "core's_part_of_a_in_HSE06_MHz": 30.0, "axial_b_MHz": {"HSE06": -35.4, "DD-PBE0": -36.8, "r²SCAN": -38.1, "PBEsol": -40.5}, "principal_values_in_HSE06_MHz": [-131, -24.9, -24.1], "axis_of_b_in_HSE06": "0.97 0.23 -0.12", "quadrupole_coupling_eQVzz/h_MHz": {"HSE06": -2.43, "DD-PBE0": -2.61, "r²SCAN": -2.74, "PBEsol": -3.25}, "η_in_HSE06": 0.56}, {"nucleus": "¹⁷O", "count": 1, "place_Å": "2.17 -0.10 -0.93", "from_the_nearest_atom_with_the_most_spin_Å": 2.85, "neighbours": "1 Al at 1.86 Å, 1 Hf at 2.14 Å and 1 Zr at 2.29 Å", "spin_on_each_atom": {"HSE06": 0.031, "DD-PBE0": 0.034, "r²SCAN": 0.042, "PBEsol": 0.056}, "spin_in_its_sphere_in_HSE06": {"s": 0.001, "p": 0.028}, "isotropic_a_MHz": {"HSE06": -6.33, "DD-PBE0": -6.0, "r²SCAN": -8.61, "PBEsol": -5.04}, "core's_part_of_a_in_HSE06_MHz": 4.69, "axial_b_MHz": {"HSE06": -5.75, "DD-PBE0": -6.07, "r²SCAN": -7.34, "PBEsol": -8.9}, "principal_values_in_HSE06_MHz": [-17.8, -0.64, -0.52], "axis_of_b_in_HSE06": "1.00 0.09 -0.01", "quadrupole_coupling_eQVzz/h_MHz": {"HSE06": 2.58, "DD-PBE0": 2.51, "r²SCAN": 2.3, "PBEsol": 2.14}, "η_in_HSE06": 0.88}, {"nucleus": "¹⁷⁷Hf", "count": 1, "place_Å": "-0.85 1.35 -2.74", "from_the_nearest_atom_with_the_most_spin_Å": 2.21, "neighbours": "7 O at 2.03 to 2.32 Å", "spin_on_each_atom": {"HSE06": -0.007, "DD-PBE0": -0.006, "r²SCAN": -0.007, "PBEsol": -0.005}, "spin_in_its_sphere_in_HSE06": {"d": -0.007}, "isotropic_a_MHz": {"HSE06": -11.7, "DD-PBE0": -11.1, "r²SCAN": -11.8, "PBEsol": -9.47}, "axial_b_MHz": {"HSE06": -0.39, "DD-PBE0": -0.36, "r²SCAN": -0.37, "PBEsol": -0.25}, "principal_values_in_HSE06_MHz": [-12.5, -11.6, -11.0]}, {"nucleus": "¹⁷⁷Hf", "count": 1, "place_Å": "-3.44 -1.30 -2.72", "from_the_nearest_atom_with_the_most_spin_Å": 3.48, "neighbours": "7 O at 2.06 to 2.33 Å", "spin_on_each_atom": {"HSE06": -0.001, "DD-PBE0": 0.0, "r²SCAN": -0.001, "PBEsol": 0.0}, "spin_in_its_sphere_in_HSE06": {"d": -0.001}, "isotropic_a_MHz": {"HSE06": -4.75, "DD-PBE0": -4.73, "r²SCAN": -5.5, "PBEsol": -5.26}, "axial_b_MHz": {"HSE06": 0.28, "DD-PBE0": 0.29, "r²SCAN": 0.29, "PBEsol": 0.34}, "principal_values_in_HSE06_MHz": [-5.09, -4.97, -4.2], "axis_of_b_in_HSE06": "-0.60 0.27 0.75"}, {"nucleus": "⁹¹Zr", "count": 1, "place_Å": "-3.83 1.41 -0.21", "from_the_nearest_atom_with_the_most_spin_Å": 3.55, "neighbours": "7 O at 2.04 to 2.32 Å", "spin_on_each_atom": {"HSE06": 0.001, "DD-PBE0": 0.001, "r²SCAN": 0.001, "PBEsol": 0.003}, "spin_in_its_sphere_in_HSE06": {"s": -0.001}, "isotropic_a_MHz": {"HSE06": 4.15, "DD-PBE0": 4.24, "r²SCAN": 4.83, "PBEsol": 5.26}, "axial_b_MHz": {"HSE06": -0.5, "DD-PBE0": -0.53, "r²SCAN": -0.55, "PBEsol": -0.63}, "principal_values_in_HSE06_MHz": [4.86, 4.44, 3.14], "axis_of_b_in_HSE06": "0.27 0.95 0.18", "quadrupole_coupling_eQVzz/h_MHz": {"HSE06": -21.2, "DD-PBE0": -21.1, "r²SCAN": -20.4, "PBEsol": -20.3}, "η_in_HSE06": 0.69}], "agreement_between_methods": {"about": "Each is against HSE06. The overlap is 1 − Σ|s − s′|/Σ(|s| + |s′|) over all atoms, and is 1 where their spins are the same. The counts and the mean are over the shells above that have a principal value of 5 MHz or more in HSE06, and the mean is of the changes' sizes, in the principal value whose axis lies nearest to that of HSE06's largest. DD-PBE0 has nearly HSE06's share of exact exchange in this host, so their agreement is little test.", "DD-PBE0": {"overlap_of_the_atoms'_spins": 0.98, "shells_with_the_same_sign_of_a": "7 of 7", "same_strongest_shell": true, "mean_change_in_the_largest_principal_value_percent": 2}, "r²SCAN": {"overlap_of_the_atoms'_spins": 0.95, "shells_with_the_same_sign_of_a": "7 of 7", "same_strongest_shell": true, "mean_change_in_the_largest_principal_value_percent": 11}, "PBEsol": {"overlap_of_the_atoms'_spins": 0.87, "shells_with_the_same_sign_of_a": "7 of 7", "same_strongest_shell": true, "mean_change_in_the_largest_principal_value_percent": 16}}, "host_crystal": {"space_group": "Pc", "primitive_cell_Å": ["0.0000 5.0511 0.0000", "-0.0077 0.0000 5.0781", "5.2654 0.0000 -0.0080"], "supercell_matrix": [[-2, 1, -1], [1, -2, -1], [-1, -2, 1]], "nearest_image_Å": 12.5}, "run_times": ["a rough start in PBEsol or PBEsol+U, an HSE06 relaxation, and the couplings in HSE06 and then in the three other methods, in VASP (144 atoms): 12,379 s on 16 vCPUs (AMD EPYC)."]}